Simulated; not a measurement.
{"formula": "CsBe2H5", "space_group": "P4_132", "property": "spin–orbit splittings at the band edges", "method": {"name": "r²SCAN with spin–orbit coupling", "program": "dft", "known_error": "In our tests on 11 semiconductors with no atom heavier than tellurium, r²SCAN's split-off energies were typically 5% under the measured ones (in Carrier and Wei, arXiv:cond-mat/0403409), while its gaps are usually too narrow, and its spin splittings have had only one test against measurement (Sakano et al., arXiv:1205.3005)."}, "notes": ["The bands, and so the gap, were made self-consistent with spin–orbit coupling, with no atom moved.", "Coordinates of k are in the reciprocal axes of the conventional cell.", "The remaining notes are on the crystal's structure and ground state.", "The gap in r²SCAN is typically 20 to 30% too narrow, by our tests."], "structure": {"cell": {"a": 7.37}, "sites": [["Cs", "4a", 0.375, 0.375, 0.375], ["Be", "8c", 0.0994, 0.0994, 0.0994], ["H", "8c", 0.759, 0.759, 0.759], ["H", "12d", 0.125, 0.0377, 0.2877]], "relaxed_in": "r²SCAN", "starting_structure": "a guess, made by putting other elements into another crystal's structure, and relaxing or resizing it with learned potentials"}, "values": {"r²SCAN_gap_without_the_coupling_eV": 5.66, "r²SCAN_gap_with_the_coupling_eV": 5.65, "valence_top_at": "near k = (0.17, 0, 0)", "conduction_bottom_at": "near k = (0.33, 0, 0)", "valence_spin_splitting_meV": 15, "conduction_spin_splitting_meV": 6}, "ground_state": {"method": "r²SCAN", "program": "dft", "energy_above_hull_meV_per_atom": 0, "magnetic_order": "none"}, "notes_on_the_results": {"notes": ["Without the coupling, neither edge is a threefold level that lies clear of the other bands, so no split-off energy is given.", "Spins at the valence edge: the band's two branches lie 15 meV apart. The edge lies 0.142 Å⁻¹ from Γ, where time reversal makes them meet, and 58 meV higher than the band there. That is more than the splitting, so the edge has been moved by something else, and no linear coefficient describes it. Close to Γ the band's branches part by 2αk, with α of 0.18 eV Å in every direction, which doesn't count as the edge's.", "Spins at the conduction edge: the band's two branches lie 6.4 meV apart. The edge lies 0.142 Å⁻¹ from X, where time reversal makes them meet, and 132 meV lower than the band there. That is more than the splitting, so the edge has been moved by something else, and no linear coefficient describes it."]}, "run_times": {"this_property": ["r²SCAN+SOC single point with band energies (32 atoms, 3×3×3 k-mesh, with a search for the band edges over many further k-points): 33 s on 16 vCPUs (Intel Xeon)."]}}